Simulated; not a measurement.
{"defect": "Sn in place of Ga", "place": "4.8 Å into the amorphous InGaZnO₄ from interface 1, amorphous InGaZnO₄ under amorphous SiO₂", "stack": "amorphous SiO₂ on amorphous InGaZnO₄ (model 2)", "series": ["Sn on the Ga site of amorphous InGaZnO₄ in a stack of amorphous SiO₂ on amorphous InGaZnO₄ (model 2), by its depth at interface 1, amorphous InGaZnO₄ under amorphous SiO₂"], "model": "The clean cell has 245 atoms and is 11.0 × 11.0 Å in the plane. It repeats 14 Å of amorphous InGaZnO₄ and 13 Å of amorphous SiO₂, with no vacuum. The periodic stack has 14 Å of amorphous InGaZnO₄ and 13 Å of amorphous SiO₂, with two abrupt interfaces and no hydrogen. Both glasses were melted and quenched together, with walls to keep their cations from mixing, on the learned potential NEP89, and then annealed on the learned potential PET-MAD, while a restraint kept the layers from polarising along the normal. This one was chosen from 8 that r²SCAN relaxed, by their energies, gaps, built-in fields and odd coordinations. r²SCAN aged it by keeping whichever of 280 local disturbances lowered it, and relaxed its atoms and its period at a fixed area. It is one model of many possible local structures.", "method": "Plane-wave PAW DFT in our DFT code, with waves that fade out about a cutoff of 510 eV and end at 561, the one k-point (¼, ¼, ¼) and 0.01 eV of Gaussian smearing. The meta-GGA r²SCAN and the screened hybrid HSE06 each relaxed all the atoms, at a fixed lattice. The learned potential PET-MAD, which knows no charge, relaxed 44 starts near this site and proposed 16 forms. Rough neutral single points, and then the relaxed states' orbitals, suggested which charges could be stable with the Fermi level between about -0.2 and 2.9 eV on HSE06's scale below. No charge past ±4 was tried, nor past ±2 in a cell that differs from the clean one only by an O atom or an added H. r²SCAN relaxed the likeliest forms, and some that were built by rule, with the charge +1 or 0. In each charge that it held, it also relaxed any new form among the lowest two that another learned potential found from those forms and 32 or more distortions. That search had two rounds, whose starts and forms are counted together, repeats included. The second had more and other distortions, and handed up to twice as many forms to r²SCAN. HSE06 relaxed the lowest of them and further starts, with the charge +1 or 0. Each charge's lowest state was then solved again, in every functional, with a free spin and a search for lower electronic states. A charge counts only if it stays at the defect. Its periodic images are removed by this study's own solution of Komsa and Pasquarello's model, with a Gaussian charge and a fitted dipole between layers of calculated permittivity, lined up at the far atoms. As a check, HSE06 relaxed each state again in a cell of twice the area, without that search. A layer's band edges are calculated apart, in the same functional on a k-mesh, and lined up by the potential at its inner atoms. They are the bulk material's, and lack a thin layer's confinement, though a monolayer's are those of the lone sheet. A crystal's have r²SCAN's shift from spin–orbit coupling, which nothing else has, and a glass's lie in the tails of its bands. No energy has vibrations or temperature.", "known_errors": "Against 10 measured levels of dangling bonds at Si and SiC under SiO₂, HSE06 was 0.58 eV off on average (28% of the gap). That failed our check, as it did no better between like cases than predicting no change. On Si its +1/0 levels were on average 0.31 eV too low (28%), and its 0/−1 levels 0.13 eV too high (12%). On SiC those of a C adatom over a second-layer C, which may not be the measured centre, were 2.01 eV too high (62%). Against 46 measured levels of main-group defects in bulk crystals, placed in the middle of such stacks' channels, HSE06 gave a value for 43, and was 0.13 eV off on average (7% of the gap). That missed our marks, but beat predicting no change between like cases. Against 24 measured levels of transition metals placed likewise, HSE06 was 0.18 eV off on average (13% of the gap). That passed our check. Against 9 measured levels in insulators, which are less surely assigned, HSE06 gave a value for 7, and was 0.54 eV off on average (8% of the insulator's calculated gap), mostly too low. That missed our marks, but beat predicting no change between like cases. Against 36 measured valence offsets at insulators, HSE06 was 0.73 eV off on average (36% of their size), mostly too low. That missed our marks, but beat predicting no change between like cases. HSE06's isotropic hyperfine couplings were a median of 22% from 9 measured ones. That missed our marks, but beat predicting no change between like cases. This stack's HSE06 barrier for holes from amorphous InGaZnO₄ into amorphous SiO₂, as a mean over its interfaces, is 0.48 eV (30%) under one laboratory's measurement. A 4×4 k-mesh moved r²SCAN's formation energies of seven defects by up to 0.03 eV (about 1%) in a stack on Si that is 12 Å wide, and a Si vacancy's by 0.18 eV (about 5%) in one of 11 Å. The search for forms had one round unless the method says two, and it can miss a lower one, above all in a glass. After one round, a harder search put some charge over 0.1 eV lower in r²SCAN in 18 of 70 random defects, by 0.55 eV on average (19% of those formation energies) and up to 1.3. After two, a third round did so in 8 of 50 others, by 0.47 eV on average (23% of those formation energies) and up to 1.0. A state with fewer than two unpaired electrons had our DFT code's light search for lower electronic states, and its standard one lowered none of 180 such states. In 139 defects, VASP's r²SCAN levels on the same structures differed by 0.02 eV on average (0.8% of the first layer's HSE06 gap).", "notes": ["None of the other charges that were tried gave HSE06 a deep level in that range. This cell can't show a shallow level."], "conventions": "Edges, levels and orbitals count from each functional's own valence edge of amorphous InGaZnO₄, where that layer comes nearest to the defect. A formation energy has the Fermi level there, and exchanges atoms with grey Sn and α-Ga. A solid element has its r²SCAN structure, a dense k-mesh, and no spin unless it's Cr, Mn, Fe, Co or Ni. A hybrid's energy for a metal is a doubtful zero, as the program often warned there of an unstable state, and its search lowered Co and Ni by 0.1 to 0.3 eV an atom. Atoms keep their numbers in the clean stack. The near atoms' places count from the defect's centre, with z across the layers. Each is at its periodic image nearest that, so a bond may cross the cell's edge. An IAO charge is an atom's charge in our DFT code's intrinsic atomic orbitals.", "the_site_in_the_clean_stack_in_HSE06": {"atoms": [{"atom": "Ga11", "bonds_angstrom": ["O 1.832", "O 1.937", "O 1.939", "O 2.012", "O 2.060"], "iao_charge": 1.08}]}, "band_edges_eV": {"HSE06": {"amorphous InGaZnO₄": {"valence": 0.0, "conduction": 2.62}, "amorphous SiO₂": {"valence": -1.45, "conduction": 6.02}}, "HISS": {"amorphous InGaZnO₄": {"valence": 0.0, "conduction": 3.55}, "amorphous SiO₂": {"valence": -1.62, "conduction": 6.92}}, "TASK": {"amorphous InGaZnO₄": {"valence": 0.0, "conduction": 2.47}, "amorphous SiO₂": {"valence": -1.69, "conduction": 6.81}}, "r²SCAN": {"amorphous InGaZnO₄": {"valence": 0.0, "conduction": 1.51}, "amorphous SiO₂": {"valence": -1.44, "conduction": 4.92}}}, "lowest held charges as the Fermi level rises through the gap of amorphous InGaZnO₄": {"HSE06": ["+1"], "HISS": ["+1"], "TASK": ["+1"], "r²SCAN": ["+1"]}, "charge_states": [{"charge": "+1", "formation_energy_eV": {"HSE06": -1.24, "HISS": -1.8, "r²SCAN": -0.47}, "in_HSE06": {"net_spin_moment_mu_B": 0, "atoms": [{"atom": "Sn246", "bonds_angstrom": {"O77": 1.962, "O191": 1.994, "O110": 2.028, "O212": 2.04, "O119": 2.096}, "iao_charge": 1.76}, {"atom": "Ga15", "bonds_angstrom": {"O230": 1.793, "O89": 1.851, "O202": 1.863, "O119": 1.89}, "bond_angles_degrees": [89.5, 103.2, 107.4, 109.1, 112.3, 132.9], "iao_charge": 1.09, "iao_charge_in_the_clean_stack": 1.09}, {"atom": "O191", "bonds_angstrom": {"Sn246": 1.994, "Ga17": 2.06, "In30": 2.22}, "bond_angles_degrees": [102.7, 119.3, 131.9], "iao_charge": -0.82, "iao_charge_in_the_clean_stack": -0.77}, {"atom": "In24", "bonds_angstrom": {"O76": 2.047, "O181": 2.114, "O79": 2.137, "O99": 2.185, "O122": 2.213}, "iao_charge": 1.24, "iao_charge_in_the_clean_stack": 1.24}, {"atom": "O77", "bonds_angstrom": {"Ga12": 1.892, "Sn246": 1.962, "Zn59": 2.025}, "bond_angles_degrees": [103.4, 103.5, 132.3], "iao_charge": -0.93, "iao_charge_in_the_clean_stack": -0.82}, {"atom": "In25", "bonds_angstrom": {"O73": 2.06, "O239": 2.161, "O119": 2.216, "O115": 2.241, "O109": 2.246}, "iao_charge": 1.23, "iao_charge_in_the_clean_stack": 1.23}, {"atom": "O110", "bonds_angstrom": {"Ga1": 1.92, "Ga4": 1.977, "Sn246": 2.028}, "bond_angles_degrees": [113.0, 114.9, 122.2], "iao_charge": -0.79, "iao_charge_in_the_clean_stack": -0.76}, {"atom": "Zn59", "bonds_angstrom": {"O71": 1.921, "O77": 2.025, "O119": 2.058, "O109": 2.139}, "bond_angles_degrees": [79.0, 81.2, 88.6, 93.0, 120.2, 159.5], "iao_charge": 1.53, "iao_charge_in_the_clean_stack": 1.53}], "new_bonds_angstrom": {"In29–O98": 2.42, "Zn59–O77": 2.03, "O77–Sn246": 1.96, "O110–Sn246": 2.03, "O119–Sn246": 2.1, "O191–Sn246": 1.99, "O212–Sn246": 2.04}, "broken_bonds_angstrom": {"Ga15–O191": 2.53, "In24–O77": 3.43, "In25–O110": 2.72, "Zn59–O86": 2.89}, "largest_move_of_a_host_atom_angstrom": {"within 5 Å": 1.06, "beyond": 0.32}, "included_correction_for_periodic_images_eV": 0.02, "near_atoms_angstrom": {"Sn246": [0.0, 0.0, 0.0], "O77": [-1.14, -1.49, 0.56], "O191": [1.93, 0.18, 0.44], "O110": [-0.76, 0.77, -1.71], "O212": [-0.57, 1.5, 1.27], "O119": [0.67, -1.5, -1.3], "Zn59": [-0.63, -2.98, -0.71], "Ga15": [2.5, -1.83, -0.97], "Ga1": [-2.62, 1.22, -1.57], "Ga4": [0.51, 1.87, -2.77], "O80": [-3.31, -0.28, -0.8], "Ga12": [-3.02, -1.67, 0.71], "In25": [-0.27, -1.38, -3.31], "O245": [2.08, 2.24, -1.9], "In30": [2.98, 2.09, -0.02], "In23": [0.86, 2.38, 2.62], "Zn52": [-2.0, 2.9, 1.02], "O76": [-0.84, -1.22, 3.36], "Ga17": [3.08, -0.6, 1.97], "O109": [-2.0, -2.32, -2.22], "O239": [1.21, 0.15, -3.67], "In24": [-2.04, 0.43, 3.26], "O202": [3.51, -1.88, 0.58], "O122": [-3.61, -0.51, 2.02], "O230": [3.48, -1.01, -2.23], "O99": [-0.32, 1.38, 4.22], "O89": [2.22, -3.62, -1.36], "O181": [-3.11, 2.09, 2.49], "O71": [-0.77, -4.61, -1.73], "O73": [-1.53, -0.89, -4.86], "O115": [0.94, -3.05, -4.18], "O79": [-3.49, -0.13, 4.73]}}, "change of HSE06's formation energy in a cell of twice the area, eV": 0.08, "higher_forms_without_the_electronic_search": {"HSE06": [{"eV_higher": 0.06, "net_spin_moment_mu_B": 0, "new_bonds_angstrom": {"O77–Sn246": 1.93, "O110–Sn246": 2.05, "O119–Sn246": 2.09, "O191–Sn246": 2.0, "O212–Sn246": 2.01}}], "r²SCAN": [{"eV_higher": 0.05, "net_spin_moment_mu_B": 0, "new_bonds_angstrom": {"O77–Sn246": 1.94, "O110–Sn246": 2.06, "O119–Sn246": 2.09, "O191–Sn246": 2.01, "O212–Sn246": 2.02}}, {"eV_higher": 0.11, "net_spin_moment_mu_B": 0, "new_bonds_angstrom": {"Zn59–O89": 2.18, "Zn59–O131": 2.12, "O77–Sn246": 1.94, "O110–Sn246": 2.06, "O119–Sn246": 2.08, "O191–Sn246": 2.02, "O212–Sn246": 2.02}, "broken_bonds_angstrom": {"Zn59–O86": 2.9, "Zn59–O109": 2.85}}, {"eV_higher": 0.16, "net_spin_moment_mu_B": 0, "new_bonds_angstrom": {"O77–Sn246": 1.97, "O110–Sn246": 2.2, "O119–Sn246": 2.12, "O183–Sn246": 2.3, "O191–Sn246": 2.02, "O212–Sn246": 2.02}, "broken_bonds_angstrom": {"In34–O183": 3.57}}]}}], "charges_tried_and_not_held": {"HSE06": {"0": "an electron lay in the stack's own empty states, wholly or in part"}, "r²SCAN": {"0": "an electron lay in the stack's own empty states, wholly or in part"}}, "agreement_of_the_functionals": {"formation_energies_of_one_sign": "1 of 1"}, "run_times": ["r²SCAN relaxation in our DFT code, 13 runs (245 atoms): 64 to 435 s each on 16 vCPUs (AMD EPYC, Intel Xeon, Intel Xeon Platinum 8488C).", "search of the defect's forms with the learned potential PET-MAD, 2 runs (245 atoms): 197 to 198 s each on 16 vCPUs (AMD EPYC).", "r²SCAN single point with a search for lower states in our DFT code, 2 runs (245 atoms): 119 to 190 s each on 16 vCPUs (AMD EPYC, Intel Xeon).", "r²SCAN rough single points on the proposed forms in our DFT code, 3 runs (245 atoms): 107 to 326 s each on 16 vCPUs (AMD EPYC, AMD EPYC 9755, Intel Xeon).", "relaxations with a learned potential, and not DFT, 2 runs (245 atoms): 9 to 11 s each on one shared H100.", "HSE06 relaxation in our DFT code, 3 runs (245 atoms): 499 to 707 s each on 16 vCPUs (AMD EPYC, AMD EPYC 9755, Intel Xeon).", "HSE06 single point with a search for lower states in our DFT code (245 atoms): 36 s on one H200.", "HSE06 relaxation in our DFT code, 2 runs (245 atoms): 408 to 757 s each on 32 vCPUs (AMD EPYC).", "HSE06 single point with a search for lower states in our DFT code (245 atoms): 1,006 s on 32 vCPUs (AMD EPYC).", "HISS single point with a search for lower states in our DFT code (245 atoms): 766 s on 32 vCPUs (AMD EPYC).", "HISS single point with a search for lower states in our DFT code (245 atoms): 61 s on one H200.", "TASK single point with a search for lower states in our DFT code, 2 runs (245 atoms): 116 to 170 s each on 16 vCPUs (AMD EPYC).", "HSE06 relaxation in our DFT code (490 atoms): 28 s on one H200.", "HSE06 relaxation in our DFT code (490 atoms): 43 s on one H100."]}